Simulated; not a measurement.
{"formula": "Ca2LaPt9", "space_group": "R-3m", "property": "optical response and colour of a metal", "method": {"name": "r²SCAN", "program": "dft", "known_error": "In our tests on 21 metals, its reflectance near 633 nm missed the measured one by 4 percentage points in the median, but by 19 to 28 in copper, TiN and AuAl₂, and in an earlier test by 38 in VN."}, "notes": ["The spectrum is that of independent particles, without local fields or spin–orbit coupling. The free electrons' damping isn't calculated, but taken as 0.1 eV. The transitions between bands are smeared by 0.1 eV, and their lifetimes, which would smooth peaks and dips, are left out.", "A reflectance is a flat surface's at normal incidence, and the colour is that of its mirror reflection in daylight. They and ε are means over polarisations. The film is free-standing and has that mean ε, and the sunlight is AM1.5G. The sphere is far smaller than the wavelength, and a value for a range is a mean over photon energy.", "r²SCAN misplaces the f levels of La, so the transitions from or to them are unreliable.", "The lowest plasmon is taken as the first energy at which ε₁ rises through zero with an ε₂ under 2, or under 5 if that zero is sharp."], "structure": {"cell": {"a": 5.4, "c": 26.542}, "sites": [["Ca", "6c", 0, 0, 0.1425], ["La", "3a", 0, 0, 0], ["Pt", "3b", 0, 0, 0.5], ["Pt", "6c", 0, 0, 0.3326], ["Pt", "18h", 0.1653, 0.8347, 0.2486]], "relaxed_in": "r²SCAN", "starting_structure": "a calculated one from the Open Quantum Materials Database"}, "values": {"unscreened_plasma_energy_of_free_electrons_eV": 3.53, "least_unscreened_plasma_energy_over_polarisations_eV": 2.71, "polarisation_of_plasmon_and_onset": "across c", "lowest_plasmon_eV": null, "interband_onset_eV": null, "reflectance_percent": {"450 nm": 56, "550 nm": 62, "633 nm": 63, "650 nm": 63}, "permittivity_at_633_nm": {"ε1": -8.1, "ε2": 24}, "interband_ε2": {"0.5 eV": 59, "0.75 eV": 51, "1 eV": 47, "1.25 eV": 40, "1.5 eV": 35, "2 eV": 23, "3 eV": 13, "5 eV": 6.3}, "plasmonic_quality_−ε1/ε2_at_633_nm": 0.34, "colour_CIELAB": {"L*": 83, "a*": -1, "b*": 5, "C*": 5}, "sunlight_absorbed_by_an_opaque_piece_percent": 37, "daylight_through_a_10_nm_film_percent": 21, "width_of_hyperbolic_range_eV": 0.0, "absorption_of_a_small_sphere_in_water_um2_per_um3": {"400 to 700 nm": 15, "700 to 1350 nm": 4.1}, "mean_interband_ε2_from_800_to_2500_nm": 45}, "ground_state": {"method": "r²SCAN", "program": "dft", "energy_above_hull_meV_per_atom": 1, "magnetic_order": "none"}, "notes_on_the_results": {"notes": ["The free electrons' plasma energy is 3.53 eV (3.9 across c and 2.7 along c). The plasmon is given for light polarised across c, where the crystal conducts best. That polarisation's ε₁ first rises through zero at 0.93 eV, but with an ε₂ of 40 that is too damped to count as a plasmon. That polarisation has no plasmon up to 24 eV.", "For light polarised across c, the ε₂ of the transitions between bands is already over 1 at 0.3 eV, the lowest energy that is looked at, so no onset is given.", "At 633 nm, by axis, ε is −1.8 + 22i across c and −21 + 27i along c. Depending on the polarisation, it reflects 57% across c and 74% along c, a contrast of 17 points.", "The absorption of a small sphere of it in water has no strong, clear peak between 0.5 and 5 eV, but rises to 78 μm² per μm³ by 5 eV. The sphere's plasmon needs ε₁ near −3.5 and a small ε₂.", "From 0.41 eV to 0.92 eV, ε₁ is negative for one polarisation and positive for another, and that is the widest of several such stretches. But to count as hyperbolic it has to be larger in size than ε₂ in both, and no such range is 0.05 eV wide. Within that stretch it comes nearest at 0.64 eV, where ε is −29 + 51i across c and 35 + 66i along c."]}, "run_times": {"this_property": ["r²SCAN single point with independent-particle optics (12 atoms, 256 k-points, 231 bands, k·p interpolation between the k-points): 2.9 min on 4 vCPUs (AMD EPYC)."]}}